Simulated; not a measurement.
{"formula": "Sr3MnFeO7", "space_group": "I4mm", "property": "relaxed structure and formation energy", "method": {"name": "r²SCAN+U (U = 1.7 eV on Mn and 2.5 eV on Fe)", "program": "dft", "known_error": "On oxides and halides with a U in our tests, it missed measured formation enthalpies by 0.03 eV per atom and volumes by 1% on average. Its competing phases and elements may have used any of our builds. Put on one zero, their energies agreed within 0.13 meV per atom in nine of ten, but about one magnetic run in fifty ended in another state."}, "notes": ["A learned potential took the relaxation's first steps, and DFT finished it. No distortion of lower symmetry was looked for, except any that an order of spins or orbitals brings, so the crystal may be unstable against one.", "The hull is built from a list of measured and predicted phases of these elements, in the same method. Most of those were relaxed by a learned potential and then loosely by DFT, which in a few left the potential's cell as it was.", "The energies of the metals with a U, and of O₂, F₂ and Cl₂, each have a shift that is fitted to measured formation enthalpies.", "A label such as Sr1 counts that element's sites, in the structure's order.", "The formation energy is relative to fcc Sr (ferromagnetic in r²SCAN, unlike the real metal; the moments lower that metal by about 8 meV per Sr atom), Mn's fitted energy, Fe's fitted energy and O₂'s fitted energy.", "The relaxed crystal is itself among the listed phases, one from the Materials Project.", "In our tests on oxides, the gap in r²SCAN with a U missed measured ones by 0.5 eV on average, and was about as often too wide as too narrow.", "r²SCAN+U can choose the wrong magnetic order, or give one to a crystal that really has none."], "caution": "Some of these results are doubtful; see the notes after them.", "values": {"formation_energy_eV_per_atom": -2.523, "energy_above_hull_meV_per_atom": 12, "band_gap_eV": 0.23, "gap_is_direct": false, "least_direct_gap_eV": 0.27, "density_g_per_cm3": 5.48, "volume_Å3_per_atom": 12.25, "magnetic_order": "ferrimagnetic", "kind_of_order_is_decided_in_this_method": true, "net_moment_μB_per_formula_unit": 4.0, "dimensions_of_bonding": 3, "is_polar": true, "nearest_neighbours_Å": {"Mn–O": 1.9, "Fe–O": 1.91, "Sr–O": 2.5}, "neighbours": {"Sr1 and Sr3": "9 O at 2.50 to 2.71 Å", "Sr2": "12 O (4 at 2.70, 4 at 2.71 and 4 at 2.72 Å) [SrO₁₂ cuboctahedron]", "Mn": "6 O (1 at 1.90, 4 at 1.91 and 1 at 1.94 Å) [MnO₆ octahedron]", "Fe": "6 O (4 at 1.91 and 2 at 1.95 Å) [FeO₆ octahedron]", "O1": "1 Mn at 1.90 Å and 5 Sr (1 at 2.52 and 4 at 2.71 Å)", "O2": "1 Mn at 1.94 Å, 1 Fe at 1.95 Å (Mn–O–Fe 180°) and 4 Sr at 2.70 Å", "O3": "1 Fe at 1.95 Å and 5 Sr (1 at 2.50 and 4 at 2.71 Å)", "O4": "2 Mn at 1.91 Å (178° apart) and 4 Sr (2 at 2.60 and 2 at 2.71 Å)", "O5": "2 Fe at 1.91 Å (179° apart) and 4 Sr (2 at 2.60 and 2 at 2.72 Å)"}, "shortest_distances_of_other_pairs_Å": {"Sr–Mn": 3.21, "Sr–Fe": 3.22, "Sr–Sr": 3.68, "Mn–Mn": 3.82, "Fe–Fe": 3.82, "Mn–Fe": 3.89}, "lowest_mixture_of_other_formulas": [{"formula": "Sr7Mn4O15", "space_group": "P2_1/c", "share_of_atoms": 0.481, "formation_energy_eV_per_atom": -2.709, "structure_is_from": "the Materials Project"}, {"formula": "Sr4Fe3O10", "space_group": "I4/mmm", "share_of_atoms": 0.472, "formation_energy_eV_per_atom": -2.356, "structure_is_from": "Alexandria"}, {"formula": "SrMnO3", "space_group": "C222_1", "share_of_atoms": 0.046, "formation_energy_eV_per_atom": -2.551, "structure_is_from": "the Materials Project"}], "energy_above_that_mixture_meV_per_atom": 12}, "structure": {"cell": {"a": 3.823, "c": 20.119}, "sites": [["Sr", "2a", 0, 0, 0], ["Sr", "2a", 0, 0, 0.1827], ["Sr", "2a", 0, 0, 0.3665], ["Mn", "2a", 0, 0, 0.586], ["Fe", "2a", 0, 0, 0.7792], ["O", "2a", 0, 0, 0.4915], ["O", "2a", 0, 0, 0.6823], ["O", "2a", 0, 0, 0.8759], ["O", "4b", 0, 0.5, 0.0873], ["O", "4b", 0, 0.5, 0.2788]], "relaxed_in": "r²SCAN+U (U = 1.7 eV on Mn and 2.5 eV on Fe)", "before_relaxation": {"source": "a calculated one from the Materials Project", "space_group": "I4mm", "cell": {"a": 3.897, "c": 20.293}, "sites": [["Sr", "2a", 0, 0, 0], ["Sr", "2a", 0, 0, 0.1825], ["Sr", "2a", 0, 0, 0.366], ["Mn", "2a", 0, 0, 0.5848], ["Fe", "2a", 0, 0, 0.7796], ["O", "2a", 0, 0, 0.4899], ["O", "2a", 0, 0, 0.6826], ["O", "2a", 0, 0, 0.8768], ["O", "4b", 0, 0.5, 0.087], ["O", "4b", 0, 0.5, 0.2793]]}}, "notes_on_the_results": {"notes": ["Through its 9 O, Sr1 shares faces with 5 Sr and 4 Mn, edges with 4 Sr, and corners with 8 Sr and 1 Fe. Through its 12 O, Sr2 shares faces with 6 Sr, 4 Mn and 4 Fe, and corners with 12 Sr. Through its 9 O, Sr3 shares faces with 5 Sr and 4 Fe, edges with 4 Sr, and corners with 8 Sr and 1 Mn. Through its 6 O, Mn shares faces with 8 Sr, and corners with 1 Sr, 4 Mn (Mn–O–Mn 178°) and 1 Fe. Through its 6 O, Fe shares faces with 8 Sr, and corners with 1 Sr, 1 Mn and 4 Fe (Fe–O–Fe 179°).", "No other structure of this formula was found to lie lower.", "In its magnetic order, a distortion shifts atoms by up to 0.03 Å, which is averaged out in the structure that is given. Before that averaging, half of Fe has 6 O (4 at 1.94, 1 at 1.96 and 1 at 1.98 Å) and half has 6 O (4 at 1.88, 1 at 1.92 and 1 at 1.93 Å); half of Mn has 6 O (1 at 1.91 and 5 at 1.92 Å) and half has 6 O (1 at 1.89, 4 at 1.91 and 1 at 1.96 Å).", "Occupations of the d shells' natural orbitals, out of 1 for each spin, with U = 2.5 eV on Fe and 1.7 eV on Mn: Mn, majority 0.99 × 3, 0.50, 0.44 and minority 0.32, 0.29, 0.16 × 3; half of Fe, majority 1.00 × 3, 0.92, 0.91 and minority 0.29, 0.25, 0.15 × 2, 0.14; half of Fe, majority 1.00 × 3, 0.82, 0.79 and minority 0.35, 0.32, 0.19 × 3.", "The electrons with a U may settle in several states, and this is the lowest that a search found in this cell.", "Both edges of the gap belong to the majority spin. Its gap is called direct or indirect in the zone of the magnetic cell, which is twice as large as the crystal's primitive cell and folds its bands."]}, "run_times": {"relaxation_and_ground_state": ["r²SCAN+U single point, 16 runs (spin-polarised): from 11 s (12 atoms, 72 k-points) to 30 s (24 atoms, 64 k-points, light settings) on 4 vCPUs, summing to 6.0 min.", "r²SCAN+U single point, 23 runs (spin-polarised): from 11 s (24 atoms, 64 k-points, light settings) to 3.4 min (48 atoms, 200 k-points) on 16 vCPUs (AMD EPYC), summing to 13 min.", "r²SCAN+U search for the lowest filling of the orbitals (12 atoms, 25 k-points, spin-polarised, light settings): 95 s on 4 vCPUs (AMD EPYC).", "r²SCAN+U search for the lowest filling of the orbitals (48 atoms, 9 k-points, spin-polarised, light settings): 28 s on 16 vCPUs (AMD EPYC).", "r²SCAN+U relaxation, 3 runs (spin-polarised): from 15 s (12 atoms, 256 k-points, 5 steps) to 2.4 min (48 atoms, 36 k-points, 9 steps) on 16 vCPUs (AMD EPYC), summing to 2.9 min.", "r²SCAN+U single point (12 atoms, 128 k-points, light settings): 22 s on 4 vCPUs (Intel Xeon).", "r²SCAN+U single point with band energies, 4 runs (24 atoms, 140 k-points, spin-polarised): from 35 s (bands at 13 k-points) to 71 s (bands at 148 k-points) on 16 vCPUs (AMD EPYC), summing to 3.4 min.", "Together these used 5.8 vCPU-hours."]}}